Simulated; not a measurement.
{"formula": "HgMn3O7", "space_group": "R-3", "property": "refractive index and optical absorption", "method": {"name": "r²SCAN+U by independent particles, moved to HSE06's gap, without excitons, local fields, phonons or spin–orbit coupling", "program": "dft", "known_error": "We have no test on magnets, and in our tests on 54 other crystals with direct gaps over 1.2 eV, it missed the refractive index measured below the gap by 3% on average."}, "notes": ["In a magnet one shift for all transitions is crude, and those within an ion's own shell, which colour many such crystals, are missing. If p, d or f levels of Hg form a band edge, spin–orbit coupling mixes them, which can brighten a weak or forbidden transition, though not one that parity forbids, and can shrink the spread between polarisations.", "The onsets share the error of HSE06's gap. In our tests on 44 magnetic insulators of 3d metals, HSE06 missed the measured gap, mostly an edge of absorption, by 0.7 eV on average, and was usually too wide.", "Coordinates of k are in the reciprocal axes of the conventional cell.", "The remaining notes are on the crystal's structure and ground state.", "In our tests on oxides, the gap in r²SCAN with a U missed measured ones by 0.5 eV on average, and was about as often too wide as too narrow.", "r²SCAN+U can choose the wrong magnetic order, or give one to a crystal that really has none."], "caution": "The crystal's structure or ground state is in some doubt; see the notes after the results.", "structure": {"cell": {"a": 7.576, "c": 16.209}, "sites": [["Hg", "6c", 0, 0, 0.1447], ["Mn", "18f", 0.0493, 0.2458, 0.664], ["O", "6c", 0, 0, 0.2761], ["O", "18f", 0.0441, 0.2403, 0.3934], ["O", "18f", 0.058, 0.266, 0.936]], "relaxed_in": "r²SCAN+U (U = 1.7 eV on Mn)", "starting_structure": "a guess, made by putting other elements into another crystal's structure, and relaxing or resizing it with learned potentials"}, "values": {"refractive_index_at_long_wavelengths": 2.37, "electronic_permittivity": 5.61, "refractive_index_at_589_nm": 2.51, "refractive_index_at_589_nm_by_polarisation": {"across c": 2.6, "along c": 2.34}, "birefringence_at_long_wavelengths": 0.214, "birefringence_at_589_nm": 0.26, "abbe_number": 12, "onset_of_direct_absorption_at_1_per_μm_eV": 3.07, "onset_above_band_gap_eV": 0.15, "onset_of_direct_absorption_at_10_per_μm_eV": 3.7, "direct_absorption_at_589_nm_per_μm": 0, "efficiency_of_an_ideal_solar_cell_0.5_μm_thick_by_direct_absorption_percent": 4.2}, "ground_state": {"method": "r²SCAN+U", "program": "dft", "energy_above_hull_meV_per_atom": 24, "magnetic_order": "ferromagnetic", "kind_of_order_is_decided_in_this_method": false}, "notes_on_the_results": {"notes": ["Every transition is moved up by 1.18 eV, which makes the least direct gap 2.95 eV, as in HSE06. The band gap in HSE06 is 2.92 eV, and without phonons nothing is absorbed between the two.", "The transition across r²SCAN+U's least direct gap, at a point near k = (0.36, 0.07, 0.18), is weak: its Kane energy 2|p|²/m is 0.02 eV, as a mean over polarisations (0.02 across c and 0.03 along c). The first transition at that point whose mean Kane energy is 1 eV or more lies 1.53 eV higher.", "Some polarisation reaches 1 per μm at 3.01 eV, and at 3.24 eV all of them do, a spread of 0.23 eV. By axis, it is first reached at 3.01 eV across c and 3.24 eV along c.", "Up to 10 eV, the mean ε₂, smoothed by 0.1 eV, has a peak of 9.4 at 5.4 eV.", "Sunlight (AM1.5G) offers 2.3 mA/cm² above the band gap of 2.92 eV, of which a film 500 nm thick on a mirror, with no reflection at its front, absorbs 1.7. With only the radiative loss of a perfect absorber with that gap, a film's efficiency would be 4.2%.", "The remaining notes are on the crystal's structure and ground state.", "The magnetic order is undecided, since the lowest states are too close to rank with confidence.", "The gap depends on the order: in r²SCAN+U and on the same k-points, another state, with opposed spins and no net moment, has a gap that is 0.19 eV wider."]}, "run_times": {"this_property": ["HSE06 single point with band energies (22 atoms, 3×3×3 k-mesh, bands at 6 k-points, spin-polarised): 60 s on 16 vCPUs (Intel Xeon).", "r²SCAN+U single point with independent-particle optics (22 atoms, 162 k-points, 207 bands, k·p interpolation between the k-points, spin-polarised): 53 s on 16 vCPUs (Intel Xeon).", "r²SCAN+U single point with independent-particle optics (22 atoms, 162 k-points, 1 k-point for the optics, 61 empty bands, spin-polarised): 2.3 min on 16 vCPUs (Intel Xeon).", "Together these used 67 vCPU-minutes."]}}